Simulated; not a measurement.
{"formula": "BaCdO2", "space_group": "Pnma", "property": "lattice thermal conductivity", "of": {"temperature_K": 600}, "method": {"name": "the phonons' Boltzmann equation with three-phonon, four-phonon and isotope scattering, and wave-like tunnelling between branches, on forces from r²SCAN", "program": "The DFT code, phono3py 4.13 and FourPhonon 1.3, with our own scripts for the force constants", "known_error": "In our tests near 300 K, some in PBEsol, crystals that were too anharmonic for this method or had imaginary modes came out at 0.3 to 4 times the measured value."}, "notes": ["Wavevectors q are in the reciprocal axes of the conventional cell.", "The remaining notes are on the crystal's structure and ground state.", "The gap of an oxide of Zn, Cd, In or tetravalent Sn in r²SCAN is often half the real one."], "caution": "Some of these results are doubtful; see the notes after them.", "values": {"conductivity_W_per_m_K": null}, "structure": {"cell": {"a": 6.162, "b": 3.67, "c": 11.968}, "sites": [["Ba", "4c", 0.1024, 0.25, 0.1425], ["Cd", "4c", 0.4072, 0.25, 0.8931], ["O", "4c", 0.1451, 0.25, 0.749], ["O", "4c", 0.2192, 0.25, 0.4819]], "relaxed_in": "r²SCAN", "starting_structure": "a measured one from the Crystallography Open Database"}, "ground_state": {"method": "r²SCAN", "program": "dft", "energy_above_hull_meV_per_atom": 0, "magnetic_order": "none"}, "notes_on_the_results": {"notes": ["The conductivity isn't settled, since in displacements as large as thermal motion's at 600 K the cubic forces are 31.5% of the harmonic ones, and we trust force constants of the lattice at rest only up to 30%. The fitted force constants give no imaginary phonon.", "Its phonons' widths are on average 8.8% of their frequencies, where we trust this perturbation theory only up to 8%. The solution itself came to 1.91 W/(m K), as a mean over directions. That and the figures below may be far off, and count as no values. In our tests, crystals that were too anharmonic mostly came out at 0.4 to 0.9 times their measured conductivities, but CuI at 4 times. The force constants were fitted to the forces in 86 randomly displaced supercells, with Born charges found by perturbation theory with r²SCAN.", "By direction, the solution came to 1.84 W/(m K) along a, 2.02 along b and 1.88 along c.", "The heat capacity is 2.38 MJ/(m³ K). In displacements as large as classical thermal motion's, the cubic forces are 32% of the harmonic ones. The strongest bonds set that figure, which says little of a loosely held atom. Over all the modes, most of which carry little heat, the phonons' widths are on average 8.8% of their frequencies. Four-phonon collisions make 13% of the scattering of those that carry the heat.", "Half of the heat is carried by phonons below 52 cm⁻¹, and nine tenths below 136, in a spectrum that reaches 482. Half is carried by free paths of over 9.9 nm, in modes that hold 1.2% of the heat capacity. Half is carried by phonons that are faster than 2.2 km/s, and half by those that live longer than 4.1 ps. These medians follow whichever modes still carry the heat, so more scattering can raise them.", "By frequency, 47% of the heat is carried below 50 cm⁻¹, and from there, in steps of 25 cm⁻¹, the shares are 21, 10, 10, 4, 1, 0, 1 and 1%, with 5% above 250. By branch, counted from the lowest at each wavevector, the first 6 carry 14, 23, 21, 6, 6 and 2%, and the other 42 together 29%.", "These are the 8 modes with the largest shares of the heat on this mesh of 455 wavevectors, each with its number of equivalent wavevectors, its frequency, speed and lifetime, and their joint share: branch 3 at q = (0, 1/13, 0), ×2, 32 cm⁻¹, 4.5 km/s, 19 ps, 3.3%; branch 3 at q = (0, 0, 1/5), ×2, 27 cm⁻¹, 4.7 km/s, 21 ps, 3.0%; branch 3 at q = (0, 1/13, 1/5), ×4, 41 cm⁻¹, 4.4 km/s, 11 ps, 2.9%; branch 2 at q = (1/7, 0, 1/5), ×4, 25 cm⁻¹, 2.6 km/s, 24 ps, 2.6%; branch 3 at q = (1/7, 0, 0), ×2, 37 cm⁻¹, 4.6 km/s, 12 ps, 2.5%; branch 2 at q = (1/7, 1/13, 1/5), ×8, 30 cm⁻¹, 2.5 km/s, 15 ps, 2.3%; branch 3 at q = (1/7, 1/13, 0), ×4, 47 cm⁻¹, 4.3 km/s, 7.0 ps, 1.9%; branch 3 at q = (1/7, 1/13, 1/5), ×8, 52 cm⁻¹, 4.0 km/s, 4.1 ps, 1.7%. The modes nearest Γ also stand for the longer waves that the mesh misses, so their shares, and those of the lowest frequencies, depend on the mesh.", "It would be 12% higher without four-phonon scattering, the same with one isotope of each element, and the same by relaxation times, which treat every collision as resisting the flow. Tunnelling between modes gives 22% of it, or 0.42 W/(m K), which is left out of the shares of the heat above. Our own correction for the longest sound waves, which phono3py's mesh samples poorly, gives 10% of the conductivity. In grains of 100 nm, whose walls scatter every phonon, it is 1.65 W/(m K), or 86% as much. That includes 0.42 W/(m K) of tunnelling, which was calculated again with the walls' scattering added to the modes' widths. Of the heat in those grains, tunnelling aside, half is carried below 60 cm⁻¹ and nine tenths below 147, and the lowest three branches carry 50%. With tunnelling, the conductivity within such a grain is 1.62 W/(m K) along a, 1.74 along b and 1.60 along c. Tunnelling isn't calculated again for the mean values without four-phonon scattering and with one isotope of each element, but is held at 0.42 W/(m K).", "By the fitted force constants, the lowest optical mode at Γ is 51 cm⁻¹, moving the atoms mostly along a, with 60% of its kinetic energy on Ba and 33% on Cd; and the lowest mode of the waves that double the cell, at q = (0, 0, 1/2), is 30 cm⁻¹, moving the atoms mostly along a, with 51% of its kinetic energy on Ba and 39% on Cd. Under 40 cm⁻¹ the fit can be off by tens of cm⁻¹, and can hide a weak instability. A mode can be low because its atoms are heavy, so these shares needn't show which atom is held most loosely.", "At 600 K its phonons are strongly damped. Heat then also shifts their frequencies, which is left out, and can change the value by a third or more.", "A separate calculation of its harmonic spectrum, by frozen waves, found no imaginary mode at its own wavevectors."]}, "run_times": {"this_property": ["Drawing of randomly displaced supercells: 2 s on 4 vCPUs (AMD EPYC).", "r²SCAN single point, 90 runs: from 10 s (48 atoms, 10 k-points) to 35 s (80 atoms, 16 k-points) on 16 vCPUs (AMD EPYC), summing to 29 min.", "r²SCAN DFPT permittivity and Born charges with their ground state (16 atoms, 60 k-points, further k-points of its own for the field's response): 50 s on 16 vCPUs (AMD EPYC).", "phono3py and FourPhonon, phonon Boltzmann transport with three-phonon scattering and randomly sampled four-phonon processes, after a fit of force constants to given forces (16 atoms, 455 three-phonon q-points): 3.9 min on 16 vCPUs (AMD EPYC).", "Together these used 8.9 vCPU-hours."]}}